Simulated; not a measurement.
{"formula": "BiGaRuO6", "space_group": "P4_2nm", "property": "phonon spectrum", "method": {"name": "harmonic phonons by finite displacements in r²SCAN", "program": "The DFT code for the forces and phonopy 4.13 for the interpolation, with our own scripts for the force constants and sums", "known_error": "In our tests of r²SCAN on magnetic insulators, mostly with a U, the highest optical frequency at Γ, without any longitudinal shift, was typically 1% from the measured one and at worst 35% (17 crystals), and the entropy, which lacks the spins' part, up to 22% too low (4)."}, "notes": ["The force constants are from frozen waves at 6 distinct wavevectors, on a superlattice that is at least 9 Å across.", "On a superlattice under 10 Å across the displacements may be off by 5% or more, since it has few of the long waves on which they rest.", "The sums over the modes are given whether or not the crystal survives to each temperature, and leave out anharmonicity, thermal expansion and the spins' part.", "An instability between the calculated wavevectors could be missed, as could a weak one to a uniform strain.", "The Debye temperature is that of a Debye spectrum with the same mean frequency, and can lie far from the usual one, which rests on the sound waves.", "The dispersion's lines are in the reciprocal axes of the conventional cell, and run from Γ up to the wave that doubles the primitive cell. A point with * is interpolated, which is least sure for the lowest branches, and can make a real mode imaginary. On a superlattice under 10 Å across, a low mode with * can be off by half or more, as one was in our test of HfVGe. Without the LO–TO splitting, its longitudinal modes may be too low at ζ = 0, and any interpolated point is less sure.", "The vibrations are calculated without spin–orbit coupling, which can shift them with such heavy atoms.", "The remaining notes are on the crystal's structure and ground state.", "The magnetic orders were compared without spin–orbit coupling, which is strong on Ru, and can change which is lowest.", "r²SCAN can choose the wrong magnetic order, or give one to a crystal that really has none."], "caution": "Some of these results are doubtful; see the notes after them.", "structure": {"cell": {"a": 4.68, "c": 9.48}, "sites": [["Bi", "2a", 0, 0, 0], ["Ga", "2a", 0, 0, 0.3314], ["Ru", "2a", 0, 0, 0.6664], ["O", "4c", 0.1785, 0.1785, 0.498], ["O", "4c", 0.1974, 0.1974, 0.8185], ["O", "4c", 0.2023, 0.2023, 0.1757]], "relaxed_in": "r²SCAN", "starting_structure": "a calculated one from the Alexandria database"}, "values": {"has_imaginary_modes": false, "highest_frequency_cm-1": 734, "optical_frequencies_at_gamma_cm-1": [80, 80, 107, 133, 134, 134, 163, 163, 188, 207, 207, 229, 235, 237, 237, 241, 254, 254, 256, 293, 293, 294, 298, 306, 306, 346, 365, 418, 428, 428, 434, 464, 464, 472, 472, 488, 499, 515, 515, 526, 556, 556, 590, 597, 611, 611, 619, 678, 685, 703, 729], "frequencies_at_zone_boundary_cm-1": {"Z": [52, 52, 61, 61, 122, 122, 127, 127, 141, 141, 170, 170, 198, 198, 212, 212, 226, 226, 259, 259, 270, 270, 293, 293, 302, 302, 310, 310, 358, 358, 424, 424, 428, 428, 460, 460, 488, 488, 499, 499, 511, 511, 561, 561, 573, 573, 609, 609, 611, 611, 686, 686, 721, 721], "M": [68, 68, 89, 89, 109, 109, 151, 151, 165, 165, 201, 201, 208, 208, 231, 231, 243, 243, 252, 252, 262, 262, 282, 282, 290, 290, 303, 303, 338, 338, 423, 423, 424, 424, 467, 467, 475, 475, 478, 478, 518, 518, 529, 529, 559, 559, 614, 614, 651, 651, 678, 678, 723, 723], "A": [68, 68, 92, 92, 134, 134, 134, 147, 189, 189, 203, 206, 206, 206, 208, 210, 222, 222, 247, 248, 248, 257, 281, 283, 300, 304, 304, 308, 352, 352, 413, 422, 422, 434, 457, 457, 474, 483, 491, 491, 494, 511, 511, 540, 565, 565, 613, 613, 652, 653, 682, 683, 703, 728], "X": [96, 96, 104, 104, 130, 130, 151, 151, 156, 156, 174, 174, 190, 190, 198, 198, 233, 233, 247, 247, 275, 275, 284, 284, 296, 296, 318, 318, 348, 348, 420, 420, 445, 445, 456, 456, 493, 493, 510, 510, 520, 520, 567, 567, 582, 582, 597, 597, 651, 651, 673, 673, 706, 706], "R": [98, 98, 110, 110, 133, 133, 145, 145, 163, 163, 177, 177, 199, 199, 202, 202, 221, 221, 247, 247, 254, 254, 275, 275, 306, 306, 325, 325, 348, 348, 416, 416, 446, 446, 461, 461, 496, 496, 512, 512, 521, 521, 558, 558, 580, 580, 598, 598, 655, 655, 678, 678, 698, 698]}, "dispersion_cm-1": {"(ζ, 0, 0)": {"ζ = 0": [0, 0, 0, 80, 80, 107, 133, 134, 134, 163, 163, 188, 207, 207, 229, 235, 237, 237, 241, 254, 254, 256, 293, 293, 294, 298, 306, 306, 346, 365, 418, 428, 428, 434, 464, 464, 472, 472, 488, 499, 515, 515, 526, 556, 556, 590, 597, 611, 611, 619, 678, 685, 703, 729], "ζ = 1/4*": [57, 76, 83, 97, 101, 119, 133, 143, 146, 158, 162, 189, 192, 202, 218, 225, 230, 238, 242, 256, 260, 270, 290, 291, 292, 298, 306, 321, 339, 360, 421, 431, 436, 444, 456, 460, 483, 487, 495, 496, 524, 532, 540, 553, 569, 569, 596, 610, 626, 640, 670, 683, 699, 731], "ζ = 1/2": [96, 96, 104, 104, 130, 130, 151, 151, 156, 156, 174, 174, 190, 190, 198, 198, 233, 233, 247, 247, 275, 275, 284, 284, 296, 296, 318, 318, 348, 348, 420, 420, 445, 445, 456, 456, 493, 493, 510, 510, 520, 520, 567, 567, 582, 582, 597, 597, 651, 651, 673, 673, 706, 706]}, "(ζ, ζ, 0)": {"ζ = 0": [0, 0, 0, 80, 80, 107, 133, 134, 134, 163, 163, 188, 207, 207, 229, 235, 237, 237, 241, 254, 254, 256, 293, 293, 294, 298, 306, 306, 346, 365, 418, 428, 428, 434, 464, 464, 472, 472, 488, 499, 515, 515, 526, 556, 556, 590, 597, 611, 611, 619, 678, 685, 703, 729], "ζ = 1/4*": [62, 76, 80, 104, 115, 129, 147, 152, 155, 161, 174, 176, 192, 196, 213, 230, 231, 237, 242, 253, 264, 277, 280, 293, 297, 298, 301, 324, 330, 357, 410, 437, 438, 447, 458, 469, 474, 475, 491, 501, 521, 525, 542, 558, 571, 575, 595, 613, 618, 653, 665, 691, 696, 734], "ζ = 1/2": [68, 68, 89, 89, 109, 109, 151, 151, 165, 165, 201, 201, 208, 208, 231, 231, 243, 243, 252, 252, 262, 262, 282, 282, 290, 290, 303, 303, 338, 338, 423, 423, 424, 424, 467, 467, 475, 475, 478, 478, 518, 518, 529, 529, 559, 559, 614, 614, 651, 651, 678, 678, 723, 723]}, "(0, 0, ζ)": {"ζ = 0": [0, 0, 0, 80, 80, 107, 133, 134, 134, 163, 163, 188, 207, 207, 229, 235, 237, 237, 241, 254, 254, 256, 293, 293, 294, 298, 306, 306, 346, 365, 418, 428, 428, 434, 464, 464, 472, 472, 488, 499, 515, 515, 526, 556, 556, 590, 597, 611, 611, 619, 678, 685, 703, 729], "ζ = 1/4*": [30, 30, 64, 74, 74, 117, 130, 130, 141, 167, 167, 170, 206, 209, 209, 221, 232, 232, 246, 257, 257, 285, 290, 293, 293, 302, 308, 308, 351, 363, 422, 427, 427, 432, 460, 460, 480, 480, 504, 505, 508, 508, 538, 559, 559, 588, 600, 611, 611, 618, 681, 687, 708, 729], "ζ = 1/2": [52, 52, 61, 61, 122, 122, 127, 127, 141, 141, 170, 170, 198, 198, 212, 212, 226, 226, 259, 259, 270, 270, 293, 293, 302, 302, 310, 310, 358, 358, 424, 424, 428, 428, 460, 460, 488, 488, 499, 499, 511, 511, 561, 561, 573, 573, 609, 609, 611, 611, 686, 686, 721, 721]}}, "density_of_states": {"bin_width_cm-1": 40, "percent_of_modes": [0, 2, 6, 8, 9, 9, 7, 10, 5, 0, 6, 6, 9, 5, 5, 4, 4, 4, 1]}, "mean_frequency_cm-1": 361, "mean_frequency_by_element_cm-1": {"Bi": 145, "Ga": 211, "Ru": 267, "O": 438}, "debye_temperature_of_the_mean_frequency_K": 693, "widest_gap_cm-1": 42, "branch_groups": [{"branches": 30, "range_cm-1": [0, 365], "kinetic_energy_percent": {"O": 45, "Bi": 19, "Ga": 19, "Ru": 17}}, {"branches": 24, "range_cm-1": [407, 734], "kinetic_energy_percent": {"O": 94}}], "zero_point_energy_meV_per_atom": 67.2, "vibrational_free_energy_meV_per_atom": {"50 K": 67, "100 K": 66, "200 K": 57, "298 K": 42, "600 K": -42, "1000 K": -208}, "vibrational_entropy_J_per_K_mol_atoms": {"50 K": 1.0, "100 K": 4.2, "200 K": 11.9, "298 K": 18.7, "600 K": 33.6, "1000 K": 45.8}, "isochoric_heat_capacity_J_per_K_mol_atoms": {"50 K": 2.5, "100 K": 7.4, "200 K": 14.9, "298 K": 19.0, "600 K": 23.1, "1000 K": 24.3}, "isochoric_specific_heat_at_298_K_J_per_g_K": 0.359, "mean_on_site_force_constant_N_per_m": {"Bi": 360, "Ga": 213, "Ru": 531, "O": 208}, "rms_displacement_along_one_axis_at_298_K_Å": {"Bi": 0.058, "Ga": 0.064, "Ru": 0.051, "O": 0.077}, "rms_displacement_along_one_axis_at_0_K_Å": {"Bi": 0.027, "Ga": 0.037, "Ru": 0.029, "O": 0.055}, "rms_displacement_by_axis_at_298_K_Å": {"Bi": {"c": 0.051, "perpendicular to c": 0.061}, "Ga": {"c": 0.055, "perpendicular to c": 0.068}, "Ru": {"c": 0.047, "perpendicular to c": 0.053}, "O": {"c": 0.066, "perpendicular to c": 0.082}}}, "ground_state": {"method": "r²SCAN", "program": "dft", "energy_above_hull_meV_per_atom": 42, "magnetic_order": "antiferromagnetic"}, "notes_on_the_results": {"notes": ["With so small a gap the electrons are smeared by 0.15 eV, as a metal's are, which can put some of them across it.", "The band gap in r²SCAN is too small for Born charges, so the LO–TO splitting is left out near Γ, and the top of each band of modes may be too low. So may the highest frequency, and any gap between the bands may be too wide or not be real.", "The zone's boundary is listed only where a wave doubles the cell. The softest mode there has 59% of its kinetic energy on Bi, 16% on Ru, 13% on O and 12% on Ga, and moves the atoms mostly perpendicular to c. Bi moves furthest.", "The forces are those of its calculated antiferromagnetic order at 0 K.", "The remaining notes are on the crystal's structure and ground state.", "The ground state's band edges weren't searched for again with spin–orbit coupling, so its gap with that may be too wide.", "Without a U, the gap in r²SCAN of a compound with moments on an open d shell can be several times too narrow."]}, "run_times": {"this_property": ["r²SCAN single point, 74 runs (spin-polarised): from 38 s (36 atoms, 128 k-points) to 2.9 min (72 atoms, 64 k-points) on 16 vCPUs, summing to 2.1 h.", "phonopy, phonon spectrum and thermal properties from given force constants (18 atoms): 1 s on 4 vCPUs (AMD EPYC).", "phonopy, phonon density of states from given force constants (18 atoms): 2 s on 4 vCPUs (AMD EPYC).", "phonopy, phonon dispersion from given force constants (18 atoms): 1 s on 4 vCPUs (AMD EPYC).", "Together these used 34 vCPU-hours."]}}